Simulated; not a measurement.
{"formula": "Ba4Au2In", "space_group": "Cmmm", "property": "Bader charges", "method": {"name": "r²SCAN, with Bader's analysis of the density", "program": "our DFT code", "known_error": "In our tests on over 100 crystals, our DFT code's and VASP's mean charges of an element differed by 0.01 e in the median, and by about 0.3 e at most, in perchlorates, where our DFT code's match a calculation with all the electrons."}, "notes": ["A Bader charge is not an oxidation state: in a salt it's usually smaller, and in an alloy it also counts how the atoms share the space.", "Our own script averages the atoms' charges, and gives any maximum of the density on a bond between two like atoms of a non-metal or metalloid to those atoms.", "Electrons between the atoms, as in an electride, count as an atom's unless the density has a maximum there.", "The values leave out spin–orbit coupling."], "structure": {"cell": {"a": 8.247, "b": 11.49, "c": 5.696}, "sites": [["Ba", "4e", 0.25, 0.25, 0], ["Ba", "4h", 0.2541, 0, 0.5], ["Au", "4j", 0, 0.249, 0.5], ["In", "2a", 0, 0, 0]], "relaxed_in": "r²SCAN", "starting_structure": "a calculated one from the Alexandria database"}, "values": {"mean_charges_e": {"Ba": 1.1, "Au": -1.42, "In": -1.56}, "mean_basin_volumes_Å3": {"Ba": 33.3, "Au": 43.7, "In": 49.5}}, "ground_state": {"method": "r²SCAN", "program": "our DFT code", "energy_above_hull_meV_per_atom": 60, "magnetic_order": "none"}, "run_times": {"this_property": ["Our DFT code, r²SCAN single point with Bader charges (7 atoms, 360 k-points): 75 s on 4 vCPUs (Intel Xeon)."]}}